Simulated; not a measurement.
{"formula": "Sc5Cu4Ag", "space_group": "P4/mmm", "property": "optical response and colour of a metal", "method": {"name": "r²SCAN", "program": "dft", "known_error": "In our tests on 21 metals, its reflectance near 633 nm missed the measured one by 4 percentage points in the median, but by 19 to 28 in copper, TiN and AuAl₂, and in an earlier test by 38 in VN."}, "notes": ["The spectrum is that of independent particles, without local fields or spin–orbit coupling. The free electrons' damping isn't calculated, but taken as 0.1 eV. The transitions between bands are smeared by 0.1 eV, and their lifetimes, which would smooth peaks and dips, are left out.", "A reflectance is a flat surface's at normal incidence, and the colour is that of its mirror reflection in daylight. They and ε are means over polarisations. The film is free-standing and has that mean ε, and the sunlight is AM1.5G. The sphere is far smaller than the wavelength, and a value for a range is a mean over photon energy. The dip is the lowest clear local minimum from 390 to 750 nm, and its place is only rough.", "r²SCAN puts the filled d bands of Cu too high, so any transitions from them begin too low, in a true metal by some tenths of an eV.", "The lowest plasmon is taken as the first energy at which ε₁ rises through zero with an ε₂ under 2, or under 5 if that zero is sharp. The strongest peak of energy loss can lie far higher. Over 8 eV ε₁ often grazes zero, so the plasmon can be many eV wide, and another zero could have counted. Its energy hasn't been tested against measurement."], "structure": {"cell": {"a": 3.259, "c": 16.5}, "sites": [["Sc", "1a", 0, 0, 0], ["Sc", "2g", 0, 0, 0.1945], ["Sc", "2g", 0, 0, 0.3882], ["Cu", "2h", 0.5, 0.5, 0.0973], ["Cu", "2h", 0.5, 0.5, 0.2922], ["Ag", "1d", 0.5, 0.5, 0.5]], "relaxed_in": "r²SCAN", "starting_structure": "a calculated one from the Alexandria database"}, "values": {"unscreened_plasma_energy_of_free_electrons_eV": 5.04, "least_unscreened_plasma_energy_over_polarisations_eV": 4.71, "polarisation_of_plasmon_and_onset": "none, as they are those of the mean ε", "lowest_plasmon_eV": 12.56, "interband_onset_eV": null, "reflectance_percent": {"450 nm": 30, "550 nm": 37, "633 nm": 48, "650 nm": 51}, "permittivity_at_633_nm": {"ε1": -3.1, "ε2": 6.9}, "dip_in_reflectance": {"wavelength_nm": 470, "reflectance_percent": 29}, "interband_ε2": {"0.5 eV": 85, "0.75 eV": 29, "1 eV": 11, "1.25 eV": 7.4, "1.5 eV": 6.9, "2 eV": 6.5, "3 eV": 8.0, "5 eV": 7.6}, "plasmonic_quality_−ε1/ε2_at_633_nm": 0.45, "colour_CIELAB": {"L*": 68, "a*": 8, "b*": 10, "C*": 13}, "sunlight_absorbed_by_an_opaque_piece_percent": 40, "daylight_through_a_10_nm_film_percent": 53, "width_of_hyperbolic_range_eV": 0.0, "absorption_of_a_small_sphere_in_water_um2_per_um3": {"400 to 700 nm": 27, "700 to 1350 nm": 8.9}, "mean_interband_ε2_from_800_to_2500_nm": 22}, "ground_state": {"method": "r²SCAN", "program": "dft", "energy_above_hull_meV_per_atom": 2, "magnetic_order": "none"}, "notes_on_the_results": {"notes": ["The free electrons' plasma energy is 5.04 eV (5.2 across c and 4.7 along c). The mean ε₁ first rises through zero at 2.33 eV, but with an ε₂ of 6.3 that is too damped to count as a plasmon. The lowest zero that is sharp, or has little loss, is the plasmon at 12.56 eV.", "Up to 8 eV, the mean ε₂ of the transitions between bands has local peaks of 9.8 at 3.8 eV and 9.9 at 5.4 eV. It is already over 1 at 0.3 eV, the lowest energy that is looked at, so no onset is given. A clear window, in which it stays under 1 just above the plasmon, is looked for only where the plasmon lies under 5 eV.", "Between 0.5 and 5 eV, a small sphere of it in water absorbs with its most prominent peak at 2.11 eV, where its cross-section for each volume is 32 μm² per μm³ and ε is −1.7 + 6.3i. By 5 eV that cross-section has risen further, to 42. The sphere's plasmon needs ε₁ near −3.5 and a small ε₂.", "From 4.04 eV to 4.18 eV, ε₁ is negative for one polarisation and positive for another. But to count as hyperbolic it has to be larger in size than ε₂ in both, and no such range is 0.05 eV wide. Within that stretch it comes nearest at 4.12 eV, where ε is −0.18 + 8.1i across c and 0.79 + 7.9i along c."]}, "run_times": {"this_property": ["r²SCAN single point with independent-particle optics (10 atoms, 507 k-points, 156 bands, k·p interpolation between the k-points): 63 s on 4 vCPUs (AMD EPYC)."]}}